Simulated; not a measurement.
{"material": "amorphous InGaZnO₄", "defect": "Mn in place of Ga", "method": "These results are calculated by density functional theory, in the hybrid HSE06 unless a key names another functional. The film is modelled by 6 periodic cells, with no surface, which were chosen from 8 for a low energy and a wide gap. First the learned potential PET-MAD-S 1.6 quenched them from the melt at about 60 K/ps, with springs to keep hot anions from pairing. r²SCAN then aged each by keeping whichever of over 100 local disturbances lowered it, and r²SCAN+rVV10 relaxed it to zero stress. Plain r²SCAN then relaxed its atoms once more. Each site is a random Ga atom of a cell. The film only relaxes about the defect, and isn't melted or annealed with it, so an impurity that was there during growth may be bonded otherwise. Our plane-wave PAW DFT code relaxed each charge at fixed volume and spin, first in r²SCAN (500 eV) from distorted starts and from the neighbouring charges' structures, and then in HSE06 (450 eV) from the best of those, at the k-point (¼, ¼, ¼), with Γ too for the band edges. Spin–orbit coupling and zero-point motion are left out. Charged cells have Kumagai and Oba's correction, and vertical levels that of Gake et al., both in our own code, with the film's dielectric constants from perturbation theory in r²SCAN, at Γ in one to three of its cells.", "known_error": "In our tests, mostly on vacancies, H and main-group guests in oxides and nitrides, a site's thermodynamic level in HSE06 moved by 0.05 eV in VASP at the same structures (root mean square), by 0.2 in a cell four times as large, and by 0.2 with 60% more starts, which moved a mean of six sites by 0.1. Most hardly moved, and a few by 1 eV or more. Those starts moved HSE06's vertical levels by 0.4 eV, and formation energies in both HSE06 and r²SCAN by 0.2, apart from two sites in Si₃N₄. Where we compared them, HSE06's gaps of such cells lay from about 1.5 eV under measured ones (SiO₂ and AlN) to about 1 over (Nb₂O₅), so whether a level near an edge is in a real film's gap isn't settled.", "check_against_measurements": "In HSE06, eleven vertical levels in amorphous oxides were 0.9 eV from measured absorption, photoemission and detrapping energies (root mean square), which misses our bar of 0.6, though an absorption also has the attraction that these leave out. The error in a change was 1.2 eV, against 2.1 for predicting none. HSE06's thermodynamic levels in two silicate glasses failed against redox potentials in melts: under 80% of pairs were in order, and changes were worse than predicting none. A melt compensates each charge and these cells don't, and the errors follow the defect's charge, by about 1 eV for each unit.", "definitions": "A level is the Fermi level at which two relaxed charges are equal in energy, whatever barrier lies between them. A vertical level keeps the atoms of its first charge, and has no attraction between electron and hole. Each method's edges are its own highest filled and lowest empty levels of the same cell with nothing added. They can be tail states, and they and the film's own traps can lie on the miscoordinated atoms that a fast quench leaves. U is the level at which a charge gains an electron less that at which it loses one. It is given only at sites where every carrier is on or beside the defect, and the spin on the Mn changes in both steps with no bond between anions made or broken, so its mean needn't be the difference of the mean levels. A carrier counts as spread if under about half of it lies in a sphere of 15 atoms' volume. So small a cell can't hold a shallow, hydrogen-like state. A state with no unpaired electron is spin-restricted. Each method has its own state of each charge, which is the lowest that it found, except that one with a spread carrier has to be 0.7 eV lower to count, and one with a carrier trapped elsewhere 0.5 eV. Charges that weren't tried can be lower, as the film itself can trap further carriers. A bond is any contact within 0.45 Å of the covalent radii's sum that no third atom bridges at over 80°. Formation energies have the Fermi level at the method's own valence edge, and exchange atoms with δ-Mn and α-Ga. They leave out what the glass itself gained, where undoing the defect shows a gain. If the Mn held all the change, its formal valence would be the charge plus 3. An atom's spin or share is that in its Voronoi cell.", "charges_tried": ["+2", "+1", "0", "−1"], "site": "2 of 6", "place_angstrom": [0.87, 7.82, 10.65], "bonds_of_the_Ga_that_was_there_in_r2scan": "O at 1.88, O at 1.89, O at 1.92, O at 1.99, O at 2.08 Å", "the_host_cells_atoms_by_number_of_bonds_in_r2scan": {"Ga": {"4": 6, "5": 8, "6": 1}, "In": {"5": 10, "6": 5}, "O": {"3": 24, "4": 36}, "Zn": {"4": 9, "5": 6}}, "structure_before_relaxing_made_from_the_r2scan_host": {"lattice_angstrom": [[10.762, 0.066, 0.097], [0.063, 10.805, 0.177], [0.095, 0.18, 10.939]], "positions_angstrom": {"Ga1": [2.59, 1.94, 9.95], "Ga2": [9.46, 5.18, 1.3], "Ga3": [8.39, 5.13, 3.94], "Ga4": [1.26, 4.55, 8.1], "Ga5": [6.29, 9.72, 11.12], "Ga6": [4.01, 0.73, 1.12], "Ga7": [6.74, 2.55, 2.58], "Ga8": [10.68, 6.8, 5.81], "Ga9": [8.2, 8.57, 4.91], "Ga10": [3.27, 10.95, 4.59], "Ga11": [10.82, 9.31, 8.26], "Ga12": [5.03, 8.96, 6.16], "Ga13": [10.84, 10.17, 5.41], "Ga14": [7.65, 3.0, 7.92], "In15": [9.28, 6.02, 9.02], "In16": [0.11, 2.49, 3.29], "In17": [4.53, 4.32, 8.61], "In18": [1.58, 4.73, 0.12], "In19": [3.79, 6.86, 1.08], "In20": [5.02, 1.25, 7.4], "In21": [2.47, 7.81, 7.76], "In22": [6.45, 4.66, 0.59], "In23": [7.12, 6.26, 6.6], "In24": [5.58, 7.35, 9.18], "In25": [9.94, 1.98, 0.24], "In26": [10.5, 1.49, 8.12], "In27": [7.66, 9.73, 8.04], "In28": [9.11, 10.71, 2.88], "In29": [1.54, -0.77, 1.87], "O30": [0.79, 1.58, 9.8], "O31": [6.65, 2.2, 6.33], "O32": [8.01, 4.81, 7.81], "O33": [10.56, 5.55, 7.14], "O34": [3.7, 5.92, 4.23], "O35": [1.93, 3.27, 3.97], "O36": [2.5, 5.78, 7.56], "O37": [8.74, 2.41, 9.47], "O38": [5.19, 3.3, 3.35], "O39": [0.21, 6.23, 1.0], "O40": [3.24, 0.99, 2.78], "O41": [0.17, 4.73, 9.59], "O42": [0.91, 6.65, 4.17], "O43": [9.47, 10.35, 9.03], "O44": [1.7, 10.01, 4.28], "O45": [2.45, 6.85, 10.43], "O46": [6.78, 5.02, 4.88], "O47": [5.78, 6.3, 1.88], "O48": [5.98, 2.78, 8.81], "O49": [10.55, 3.63, 1.44], "O50": [3.52, 1.16, 5.84], "O51": [9.92, 0.97, 4.46], "O52": [4.34, 8.73, 8.19], "O53": [4.11, 3.74, 6.53], "O54": [4.89, 8.53, 10.82], "O55": [5.25, 6.01, 7.52], "O56": [10.02, 9.07, 4.0], "O57": [6.51, 7.97, 5.59], "O58": [0.98, 3.03, 7.03], "O59": [4.65, 9.75, 4.46], "O60": [8.87, 6.41, 2.65], "O61": [7.66, 8.47, 0.38], "O62": [3.41, 2.37, 0.53], "O63": [7.3, 1.08, 3.52], "O64": [8.87, 6.82, 5.34], "O65": [8.54, 0.46, 0.73], "O66": [9.07, 2.29, 6.86], "O67": [7.85, 4.05, 2.41], "O68": [2.81, 10.54, 0.41], "O69": [7.53, 7.61, 8.38], "O70": [5.66, 10.69, 1.51], "O71": [9.84, 4.11, 4.41], "O72": [6.04, 10.35, 6.89], "O73": [6.3, 2.59, 0.79], "O74": [10.92, 0.94, 1.97], "O75": [0.5, 8.24, 6.59], "O76": [1.64, 9.1, 9.21], "O77": [10.29, 7.79, 9.43], "O78": [2.63, 3.78, 9.35], "O79": [3.59, 0.92, 8.82], "O80": [8.37, 5.52, 10.86], "O81": [0.57, 10.71, 7.01], "O82": [2.87, 4.91, 1.76], "O83": [3.44, 7.96, 5.93], "O84": [5.09, 5.59, 10.27], "O85": [6.61, 10.75, 9.64], "O86": [8.71, 9.92, 6.14], "O87": [10.83, 8.96, 1.07], "O88": [7.55, 9.1, 3.23], "O89": [2.63, 8.15, 2.28], "Zn90": [9.31, 9.74, 10.92], "Zn91": [3.38, 3.04, 2.48], "Zn92": [2.5, 2.79, 5.85], "Zn93": [7.36, 7.53, 2.01], "Zn94": [2.01, 5.19, 3.55], "Zn95": [7.1, 1.61, 10.35], "Zn96": [2.75, 7.88, 4.16], "Zn97": [6.07, 10.35, 3.41], "Zn98": [5.56, 3.35, 5.28], "Zn99": [5.35, 5.39, 3.52], "Zn100": [10.04, 3.86, 6.28], "Zn101": [10.63, 7.55, 2.73], "Zn102": [8.13, 1.13, 5.47], "Zn103": [3.49, 9.87, 9.66], "Zn104": [3.84, 5.79, 6.11], "Mn105": [0.87, 7.82, 10.65]}}, "gap_in_hse06_ev": 2.61, "gap_in_r2scan_ev": 1.39, "levels": [{"charges": "+2/+1", "above_valence_edge_in_hse06_ev": 0.43, "below_conduction_edge_in_hse06_ev": 2.19, "above_valence_edge_in_r2scan_ev": 0.03}, {"charges": "+1/0", "above_valence_edge_in_hse06_ev": 1.18, "below_conduction_edge_in_hse06_ev": 1.43, "above_valence_edge_in_r2scan_ev": 0.84}, {"charges": "0/−1", "above_valence_edge_in_hse06_ev": 2.85, "below_conduction_edge_in_hse06_ev": -0.23, "above_valence_edge_in_r2scan_ev": 2.29, "notes_on_hse06": ["Here it lies above the conduction edge, so charge −1 is at best metastable."]}], "vertical_levels": [{"from_charge": "+2", "to_charge": "+1", "above_valence_edge_in_hse06_ev": 1.92, "below_conduction_edge_in_hse06_ev": 0.7}, {"from_charge": "+1", "to_charge": "0", "above_valence_edge_in_hse06_ev": 2.55, "below_conduction_edge_in_hse06_ev": 0.07}, {"from_charge": "0", "to_charge": "+1", "above_valence_edge_in_hse06_ev": -0.04, "below_conduction_edge_in_hse06_ev": 2.65, "notes_on_hse06": ["Here it lies within the valence band."]}, {"from_charge": "−1", "to_charge": "0", "above_valence_edge_in_hse06_ev": 1.28, "below_conduction_edge_in_hse06_ev": 1.33}], "u_by_charge_in_hse06_ev": {"+1": 0.76, "0": 1.66}, "states_in_hse06": [{"charge": "+2", "unpaired_electrons": 2, "carriers": "on or beside the defect", "lowest_of_the_charges_tried_at_fermi_levels": "below 0.43 eV", "formation_energy_in_r2scan_ev": -0.69, "correction_included_in_hse06_ev": 0.53, "bonds_of_the_added_Mn": "O at 1.66, O at 1.72, O at 1.74, O at 1.89, O at 1.96 Å", "atoms_with_most_spin": [{"atom": "Mn105", "spin": 2.06}], "other_minima": [{"uncorrected_energy_over_this_in_hse06_ev": 0.23, "unpaired_electrons": 4, "carriers": "some trapped elsewhere in the film"}], "unpaired_electrons_tried_in_either_method": [0, 2, 4], "starts": {"HSE06": 2, "r²SCAN": 17}, "largest_force_ev_per_angstrom": 0.03, "relaxed_positions_of_atoms_that_moved_over_0.15_angstrom": {"Ga1": [2.56, 2.11, 9.83], "Ga8": [10.7, 6.76, 5.96], "Ga11": [10.83, 9.44, 8.16], "Ga12": [5.13, 8.91, 5.82], "In15": [9.16, 5.76, 9.07], "In19": [3.78, 6.88, 1.31], "In20": [5.08, 0.98, 7.62], "O31": [6.6, 1.99, 6.43], "O32": [7.74, 4.75, 7.94], "O33": [10.37, 5.48, 7.25], "O36": [2.22, 5.9, 7.31], "O42": [0.94, 6.6, 4.33], "O45": [2.22, 6.97, 10.5], "O46": [6.89, 4.94, 4.96], "O50": [3.78, 1.28, 5.76], "O52": [4.11, 8.72, 8.54], "O54": [4.96, 8.37, 11.03], "O56": [10.14, 9.13, 3.92], "O57": [6.56, 7.85, 5.42], "O59": [4.72, 9.79, 4.25], "O68": [2.82, 10.39, 0.56], "O70": [5.68, 10.81, 1.35], "O72": [5.93, 10.08, 6.95], "O76": [1.42, 9.01, 9.28], "O77": [10.31, 7.54, 9.58], "O78": [2.65, 3.93, 9.29], "O83": [3.49, 8.12, 5.94], "O87": [10.86, 8.92, 0.86], "O89": [2.4, 8.06, 2.37], "Zn97": [6.15, 10.41, 3.21], "Zn98": [5.3, 2.9, 5.32], "Zn99": [5.45, 5.35, 3.7], "Zn101": [10.71, 7.45, 2.86], "Zn103": [3.22, 9.89, 9.76], "Mn105": [0.71, 7.78, 10.63]}}, {"charge": "+1", "unpaired_electrons": 3, "carriers": "on or beside the defect", "lowest_of_the_charges_tried_at_fermi_levels": "above 0.43 eV and below 1.18 eV", "formation_energy_in_r2scan_ev": -0.66, "correction_included_in_hse06_ev": 0.15, "bonds_of_the_added_Mn": "O at 1.79, O at 1.81, O at 1.88, O at 1.91, O at 1.95 Å", "atoms_with_most_spin": [{"atom": "Mn105", "spin": 2.91}], "other_minima": [{"uncorrected_energy_over_this_in_hse06_ev": 0.23, "unpaired_electrons": 3}], "unpaired_electrons_tried_in_either_method": [1, 3], "starts": {"HSE06": 2, "r²SCAN": 12}, "largest_force_ev_per_angstrom": 0.015, "relaxed_positions_of_atoms_that_moved_over_0.15_angstrom": {"Ga12": [5.07, 8.94, 5.96], "O36": [2.38, 5.81, 7.41], "O40": [3.37, 1.11, 2.82], "O52": [4.19, 8.7, 8.38], "O72": [5.94, 10.22, 6.94], "O75": [0.52, 8.16, 6.74], "O76": [1.53, 9.0, 9.35], "O77": [10.27, 7.71, 9.6], "O89": [2.48, 8.06, 2.27]}}, {"charge": "0", "unpaired_electrons": 4, "carriers": "on or beside the defect", "lowest_of_the_charges_tried_at_fermi_levels": "above 1.18 eV", "formation_energy_in_r2scan_ev": 0.18, "bonds_of_the_added_Mn": "O at 1.89, O at 1.91, O at 1.93, O at 1.98, O at 2.15 Å", "atoms_with_most_spin": [{"atom": "Mn105", "spin": 3.75}], "unpaired_electrons_tried_in_either_method": [0, 2, 4], "starts": {"HSE06": 1, "r²SCAN": 15}, "largest_force_ev_per_angstrom": 0.014, "relaxed_positions_of_atoms_that_moved_over_0.15_angstrom": {"Ga12": [5.08, 8.96, 5.94], "O36": [2.35, 5.85, 7.39], "O52": [4.16, 8.71, 8.36], "O59": [4.71, 9.81, 4.32], "O72": [5.92, 10.22, 6.95], "O76": [1.51, 8.98, 9.28], "O77": [10.11, 7.79, 9.43], "O87": [10.7, 8.98, 1.21], "Zn97": [6.14, 10.41, 3.27]}}, {"charge": "−1", "unpaired_electrons": 5, "carriers": "on or beside the defect", "formation_energy_in_r2scan_ev": 2.47, "correction_included_in_hse06_ev": 0.09, "bonds_of_the_added_Mn": "O at 2.07, O at 2.08, O at 2.14, O at 2.16, O at 2.16 Å", "atoms_with_most_spin": [{"atom": "Mn105", "spin": 4.61}], "other_minima": [{"uncorrected_energy_over_this_in_hse06_ev": 0.53, "unpaired_electrons": 3, "carriers": "some away from the defect"}], "unpaired_electrons_tried_in_either_method": [1, 3, 5], "starts": {"HSE06": 2, "r²SCAN": 13}, "largest_force_ev_per_angstrom": 0.012, "relaxed_positions_of_atoms_that_moved_over_0.15_angstrom": {"In18": [1.68, 4.84, 0.07], "O39": [0.31, 6.17, 1.13], "O45": [2.66, 6.82, 10.39], "O84": [5.24, 5.53, 10.22], "O87": [10.64, 9.05, 1.36]}}]}